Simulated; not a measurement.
{"formula": "CaFe3O5", "space_group": "Cmcm", "property": "orbital make-up of the electronic states", "method": {"name": "r²SCAN+U (U = 2.5 eV on Fe), with Löwdin's projections of the states", "program": "our DFT code", "known_error": "In our tests on eleven compounds of Cr to Ni, VASP's U, which acts on other orbitals than our DFT code's, gave the d states 1 to 9 points more of the valence edge, in one made the lowest empty state another band's, and moved the d states' centre up by up to 0.4 eV and the anion's p down by up to 0.6 in the five where those were compared, while another choice of orbitals often changes a share by 10 to 60% of itself."}, "notes": ["Our DFT code projects the states on free atoms' orbitals, made orthogonal by Löwdin's method, and our own script averages over energy, so counts and shares are approximate.", "A shell's centre is the mean energy of the middle 80% of its filled states, over all its element's atoms, and its marks are the means around their 10% and 90% points. Its count includes its share of the bonds, so a formally empty shell has one too.", "What a shell has below the lowest energy that is counted, as in the 2s bands of N, O and F, is left out, so its count can be short.", "Energies are from the valence-band top, and states are counted down to −12 eV. A shell may have gaps between its marks, so its centre is a mean and needn't be a level. Weight in a distant band can pull a mark far out, and the centre too.", "The U lowers the filled states of the shell that it acts on and raises the empty ones, so these figures depend on its size.", "The shares of the highest filled and the lowest empty state are means over any states that are degenerate with them. Those within 0.3 eV can differ, since a flatter band nearby can outweigh that state.", "The rest of the states lies in shells that aren't named, such as most elements' outer s, or in no orbital, as between the atoms. Most metals' empty p shells aren't projected on, so their neighbours' counts and shares take in part of that weight.", "The empty d shell of Ca is projected on for the shares, and not for the counts.", "The d shell of Ca is wide enough to take in part of the neighbours' states, so its weight in the filled states can be too high.", "The remaining notes are on the crystal's structure and ground state.", "In our tests on oxides, the gap in r²SCAN with a U missed measured ones by 0.5 eV on average, and was about as often too wide as too narrow.", "r²SCAN+U can choose the wrong magnetic order, or give one to a crystal that really has none."], "caution": "The crystal's structure or ground state is in some doubt; see the notes after the results.", "values": {"filled_shells": {"Fe 3d": {"electrons_per_atom": 5.8, "centre_eV": -5.53, "lower_mark_eV": -7.8, "upper_mark_eV": -1.4}, "O 2p": {"electrons_per_atom": 5.2, "centre_eV": -3.78, "lower_mark_eV": -6.5, "upper_mark_eV": -1.7}}, "shares_within_0.3_eV_of_the_valence_band_top_percent": {"Fe 3d": 90, "O 2p": 9, "the rest": 1}, "shares_within_0.3_eV_of_the_conduction_band_bottom_percent": {"Fe 3d": 90, "O 2p": 8, "Ca 3d": 1, "the rest": 1}, "shares_of_the_highest_filled_state_percent": {"Fe 3d": 87, "O 2p": 11, "the rest": 1}, "shares_of_the_lowest_empty_state_percent": {"Fe 3d": 92, "O 2p": 6, "Ca 3d": 1, "the rest": 2}}, "structure": {"cell": {"a": 3.032, "b": 10.109, "c": 12.584}, "sites": [["Ca", "4c", 0, 0.4785, 0.25], ["Fe", "4a", 0, 0, 0], ["Fe", "8f", 0, 0.2669, 0.6101], ["O", "4c", 0, 0.8074, 0.25], ["O", "8f", 0, 0.0969, 0.1357], ["O", "8f", 0, 0.3485, 0.0528]], "relaxed_in": "r²SCAN+U (U = 2.5 eV on Fe)", "starting_structure": "a measured one from the Crystallography Open Database"}, "ground_state": {"method": "r²SCAN+U", "program": "our DFT code", "energy_above_hull_meV_per_atom": 0, "magnetic_order": "antiferromagnetic"}, "notes_on_the_results": {"notes": ["The remaining notes are on the crystal's structure and ground state.", "The lowest calculated mixture of competing phases rests on the fitted energy of Fe, with which that metal's compounds are usually off by 0.1 eV for each of its atoms, and seldom by over 0.3. Alloys and other metal-rich compounds of Fe are left out in r²SCAN+U, and one of them might lower the mixture.", "In its magnetic order, a distortion shifts atoms by up to 0.01 Å, which is averaged out in the structure that is given.", "The electrons with a U may settle in several states, and this is the lowest that a search found in this cell."]}, "run_times": {"this_property": ["Our DFT code, r²SCAN+U single point with density of states, 2 runs (36 atoms, 75 k-points, 550-point k-mesh for the density of states, spin-polarised): 2.7 to 6.2 min each on 16 vCPUs.", "Of these, the runs added for the analysis of the shells used 99 vCPU-minutes.", "Of these, the runs added for the analysis of the band edges used 43 vCPU-minutes."]}}